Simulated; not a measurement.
{"formula": "Ag2OsCl6", "space_group": "R-3", "property": "band gap", "method": {"name": "HSE06, without phonons or spin–orbit coupling", "program": "dft", "known_error": "In our one test on a magnet of a 4d or 5d metal HSE06's gap was about 2 eV wider than the measured one, and in 44 magnetic insulators of 3d metals it missed by 0.7 eV on average."}, "notes": ["Whether the gap is direct is judged in the zone of the magnetic cell, which is twice as large as the crystal's primitive cell and folds its bands.", "Spin–orbit coupling, which is left out, may change this gap.", "The remaining notes are on the crystal's structure and ground state.", "The magnetic orders were compared without spin–orbit coupling, which is strong on Os, and can change which is lowest.", "r²SCAN+rVV10 can choose the wrong magnetic order, or give one to a crystal that really has none."], "caution": "The crystal's structure or ground state is in some doubt; see the notes after the results.", "structure": {"cell": {"a": 6.474, "c": 16.421}, "sites": [["Ag", "6c", 0, 0, 0.2499], ["Os", "3a", 0, 0, 0], ["Cl", "18f", 0.0521, 0.3177, 0.0815]], "relaxed_in": "r²SCAN+rVV10", "starting_structure": "a calculated one, made by putting other elements into a structure from the Materials Project or the Crystallography Open Database and relaxing it with the learned potential PET-OMat"}, "values": {"band_gap_eV": 1.29, "gap_type": "indirect", "least_direct_gap_eV": 1.48, "band_gap_with_spin_orbit_eV": null}, "ground_state": {"method": "r²SCAN+rVV10", "program": "dft", "energy_above_hull_meV_per_atom": 0, "band_gap_eV": 0.2, "band_gap_with_spin_orbit_eV": 0.19, "magnetic_order": "antiferromagnetic"}, "notes_on_the_results": {"notes": ["HSE06 with spin–orbit coupling isn't set up here for magnets. The change that the coupling makes in r²SCAN+rVV10 would leave a gap of 1.28 eV, but what it does to this partly filled shell there needn't hold in HSE06.", "The remaining notes are on the crystal's structure and ground state.", "The crystal's relaxation moved far from the starting structure.", "In its magnetic order, a distortion strains the crystal by up to 1.5% and shifts atoms by up to 0.10 Å, which is averaged out in the structure that is given."]}, "run_times": {"this_property": ["HSE06 single point with band energies (18 atoms, 24 k-points, bands at 7 k-points, spin-polarised): 47 s on 16 vCPUs (AMD EPYC)."]}}